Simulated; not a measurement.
{"formula": "LiTiO(PO4)", "space_group": "Pnma", "property": "relaxed structure and formation energy", "method": {"name": "r²SCAN", "program": "dft", "known_error": "On oxides and halides in our tests, it missed measured formation enthalpies by 0.07 eV per atom and volumes by 1% on average. Its competing phases and elements may have used one too. Put on one zero, their energies agreed within 0.13 meV per atom in nine of ten, but about one magnetic run in fifty ended in another state."}, "notes": ["A learned potential took the relaxation's first steps, and DFT finished it. No distortion of lower symmetry was looked for, except any that an order of spins or orbitals brings, so the crystal may be unstable against one.", "The hull is built from a list of measured and predicted phases of these elements, in the same method. Most of those were relaxed by a learned potential and then loosely by DFT, which in a few left the potential's cell as it was.", "In our tests the cohesive energies of 22 transition metals missed by 0.4 eV per atom on average, and a compound carries its elements' errors in proportion.", "A label such as O1 counts that element's sites, in the structure's order.", "The formation energy is relative to bcc Li, ω-Ti (lower in r²SCAN than its usual form), black P (measured enthalpies usually start from red P or else from white P, which lies higher) and O₂ molecules.", "In a wide-gap oxide of Ti, V, Nb, Ta, Mo or W, the gap in r²SCAN is typically 0 to 15% below the measured edge of absorption, by our tests."], "structure": {"cell": {"a": 7.377, "b": 6.385, "c": 7.244}, "sites": [["Li", "4a", 0, 0, 0], ["Ti", "4c", 0.1654, 0.25, 0.2796], ["P", "4c", 0.374, 0.25, 0.8714], ["O", "4c", 0.0489, 0.25, 0.5141], ["O", "4c", 0.206, 0.25, 0.9984], ["O", "4c", 0.3889, 0.25, 0.3456], ["O", "8d", 0.1282, 0.5563, 0.2464]], "relaxed_in": "r²SCAN", "before_relaxation": {"source": "a measured one from the Crystallography Open Database", "space_group": "Pnma", "cell": {"a": 7.401, "b": 6.375, "c": 7.235}, "sites": [["Li", "4a", 0, 0, 0], ["Ti", "4c", 0.178, 0.25, 0.281], ["P", "4c", 0.374, 0.25, 0.873], ["O", "4c", 0.047, 0.25, 0.516], ["O", "4c", 0.209, 0.25, 0.999], ["O", "4c", 0.388, 0.25, 0.35], ["O", "8d", 0.129, 0.554, 0.247]]}}, "values": {"formation_energy_eV_per_atom": -2.842, "energy_above_hull_meV_per_atom": 0, "cohesive_energy_eV_per_atom": 5.82, "band_gap_eV": 3.66, "gap_is_direct": false, "least_direct_gap_eV": 3.7, "density_g_per_cm3": 3.23, "volume_Å3_per_atom": 10.66, "magnetic_order": "none", "dimensions_of_bonding": 3, "is_polar": false, "nearest_neighbours_Å": {"P–O": 1.53, "Ti–O": 1.72, "Li–O": 2.05}, "neighbours": {"Li": "6 O (2 at 2.05, 2 at 2.11 and 2 at 2.20 Å) [LiO₆ octahedron, angles 74 to 106°]", "Ti": "6 O at 1.72 to 2.23 Å [TiO₆ octahedron, uneven bonds, angles 74 to 101°]", "P": "4 O (3 at 1.53 and 1 at 1.54 Å)", "O1": "1 P at 1.53 Å and 1 Ti at 1.90 Å (P–O–Ti 150°)", "O2": "1 P at 1.54 Å, 1 Ti at 2.06 Å and 2 Li at 2.20 Å", "O3": "2 Ti at 1.72 and 2.23 Å and 2 Li at 2.11 Å", "O4": "1 P at 1.53 Å, 1 Ti at 1.99 Å and 1 Li at 2.05 Å"}, "shortest_distances_of_other_pairs_Å": {"Li–Ti": 2.85, "Li–Li": 3.19, "Ti–Ti": 3.71}, "lowest_mixture_of_other_formulas": [{"formula": "LiTi2(PO4)3", "space_group": "R-3c", "share_of_atoms": 0.562, "formation_energy_eV_per_atom": -2.772, "structure_is_from": "the Materials Project"}, {"formula": "Li3PO4", "space_group": "Pmn2_1", "share_of_atoms": 0.25, "formation_energy_eV_per_atom": -2.588, "structure_is_from": "the Materials Project"}, {"formula": "TiO2", "space_group": "I4_1/amd", "share_of_atoms": 0.188, "formation_energy_eV_per_atom": -3.326, "structure_is_from": "the Materials Project"}], "energy_above_that_mixture_meV_per_atom": -11}, "measured": ["Measured at an unlisted temperature: a = 7.401 Å, b = 6.375 Å and c = 7.235 Å (Journal of Solid State Chemistry 179, 18, 2006; COD 1528405). The relaxed volume is the same. In the measured cell, the relaxed fractional coordinates put every atom within 0.10 Å of its measured place.", "Measured: volume 10.67 Å³/atom (diffraction)."], "notes_on_the_results": {"notes": ["Through its 6 O, Li shares faces with 2 Ti, edges with 2 Li, and corners with 2 Ti and 4 P. Through its 6 O, Ti shares faces with 2 Li, and corners with 2 Li, 2 Ti (Ti–O–Ti 140°) and 4 P. Through its 4 O, P shares corners with 4 Li and 4 Ti.", "The TiO₂ in the mixture lies 14 meV per atom below its usual form, which is in space group P4_2/mnm (COD 9001681).", "Another structure of this formula, a measured one (COD 1534456) in space group P-1, lies 14 meV per atom above the crystal.", "The relaxed crystal is itself among the listed phases, one from the Materials Project, and the Materials Project or the COD lists a sample in its space group.", "No moments survive from a start with parallel spins.", "The band gap is indirect, from the zone-boundary point k = (0, 0, 0.5) to Γ. The least direct gap lies at a point near k = (0, 0, 0.41). Here k is in the reciprocal axes of the conventional cell."]}, "run_times": {"relaxation_and_ground_state": ["The learned potential PET-MAD, first guess at the structure, which DFT may not use (32 atoms): 12 s on 4 vCPUs (AMD EPYC).", "r²SCAN single point (32 atoms, 36 k-points, spin-polarised): 27 s on 4 vCPUs (AMD EPYC).", "r²SCAN single point (32 atoms, 120 k-points): 12 s on 16 vCPUs (AMD EPYC).", "r²SCAN relaxation (32 atoms, 36 k-points, 6 steps): 16 s on 16 vCPUs (AMD EPYC).", "r²SCAN single point with band energies, 2 runs (32 atoms, 36 k-points): 10 s (bands at 15 k-points) and 16 s (bands at 55 k-points) on 16 vCPUs (AMD EPYC).", "r²SCAN single point with band energies (32 atoms, 36 k-points, bands at 7 k-points): 22 s on 4 vCPUs (AMD EPYC).", "Together these used 18 vCPU-minutes."]}}